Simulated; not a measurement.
{"formula": "La2NiPd3Sn4", "space_group": "P-4m2", "property": "Bader charges", "method": {"name": "r²SCAN, with Bader's analysis of the density", "program": "our DFT code", "known_error": "In our tests on over 100 crystals, our DFT code's and VASP's mean charges of an element differed by 0.01 e in the median, and by about 0.3 e at most, in perchlorates, where our DFT code's match a calculation with all the electrons."}, "notes": ["Sites are numbered by element in the order of the structure's list, and are given only where an element's atoms differ by 0.05 e or more.", "A Bader charge is not an oxidation state: in a salt it's usually smaller, and in an alloy it also counts how the atoms share the space.", "Our own script averages the atoms' charges, and gives any maximum of the density on a bond between two like atoms of a non-metal or metalloid to those atoms.", "Electrons between the atoms, as in an electride, count as an atom's unless the density has a maximum there.", "The values leave out spin–orbit coupling."], "values": {"mean_charges_e": {"La": 1.6, "Ni": -0.47, "Pd": -0.99, "Sn": 0.06}, "charges_of_unlike_sites_e": {"Pd1": -0.88, "Pd2": -1.04, "Sn1": 0.16, "Sn2": 0.15, "Sn3": -0.04}, "mean_basin_volumes_Å3": {"La": 23.4, "Ni": 17.2, "Pd": 22.6, "Sn": 22.7}}, "structure": {"cell": {"a": 4.574, "c": 10.636}, "sites": [["La", "2g", 0, 0.5, 0.2398], ["Ni", "1a", 0, 0, 0], ["Pd", "1b", 0.5, 0.5, 0], ["Pd", "2g", 0, 0.5, 0.6333], ["Sn", "1c", 0.5, 0.5, 0.5], ["Sn", "1d", 0, 0, 0.5], ["Sn", "2g", 0, 0.5, 0.8809]], "relaxed_in": "r²SCAN", "starting_structure": "a calculated one from the Alexandria database"}, "ground_state": {"method": "r²SCAN", "program": "our DFT code", "energy_above_hull_meV_per_atom": 24, "magnetic_order": "none"}, "run_times": {"this_property": ["Our DFT code, r²SCAN single point with Bader charges (10 atoms, 384 k-points): 47 s on 4 vCPUs (AMD EPYC)."]}}